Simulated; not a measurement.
{"formula": "InTeS2", "space_group": "R-3m", "property": "Bader charges", "method": {"name": "r²SCAN+rVV10, with Bader's analysis of the density", "program": "our DFT code", "known_error": "In our tests on over 100 crystals, our DFT code's and VASP's mean charges of an element differed by 0.01 e in the median, and by about 0.3 e at most, in perchlorates, where our DFT code's match a calculation with all the electrons."}, "notes": ["A Bader charge is not an oxidation state: in a salt it's usually smaller, and in an alloy it also counts how the atoms share the space.", "Our own script averages the atoms' charges, and gives any maximum of the density on a bond between two like atoms of a non-metal or metalloid to those atoms.", "Electrons between the atoms, as in an electride, count as an atom's unless the density has a maximum there.", "The values leave out spin–orbit coupling."], "values": {"mean_charges_e": {"In": 1.42, "Te": 0.37, "S": -0.9}, "mean_basin_volumes_Å3": {"In": 14.9, "Te": 34.1, "S": 25.8}}, "structure": {"cell": {"a": 3.785, "c": 24.329}, "sites": [["In", "3a", 0, 0, 0], ["Te", "3b", 0, 0, 0.5], ["S", "6c", 0, 0, 0.3922]], "relaxed_in": "r²SCAN+rVV10", "starting_structure": "a calculated one from the Alexandria database"}, "ground_state": {"method": "r²SCAN+rVV10", "program": "our DFT code", "energy_above_hull_meV_per_atom": 86, "magnetic_order": "none"}, "run_times": {"this_property": ["Our DFT code, r²SCAN+rVV10 single point with Bader charges (4 atoms, 2,700 k-points): 28 s on 4 vCPUs (AMD EPYC)."]}}